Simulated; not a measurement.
{"formula": "CaLa7Sc8O24", "space_group": "Pm", "property": "relaxed structure and formation energy", "method": {"name": "r²SCAN", "program": "dft", "known_error": "On oxides and halides in our tests, it missed measured formation enthalpies by 0.07 eV per atom and volumes by 1% on average. Its competing phases and elements may have used any of our builds. Put on one zero, their energies agreed within 0.13 meV per atom in nine of ten, but about one magnetic run in fifty ended in another state."}, "notes": ["A learned potential took the relaxation's first steps, and DFT finished it. No distortion of lower symmetry was looked for, except any that an order of spins or orbitals brings, so the crystal may be unstable against one.", "The hull is built from a list of measured and predicted phases of these elements, in the same method. Most of those were relaxed by a learned potential and then loosely by DFT, which in a few left the potential's cell as it was.", "In our tests the cohesive energies of 22 transition metals missed by 0.4 eV per atom on average, and a compound carries its elements' errors in proportion.", "The states at the Fermi level are averaged over about 0.1 eV.", "A label such as La1 counts that element's sites, in the structure's order.", "Our list of phases has no other structure of this formula, so none was compared.", "Without a U, r²SCAN can turn an insulating oxide or halide with moments into a metal.", "r²SCAN can give a metal moments that are too large, or that the real one lacks, and can choose the wrong order."], "caution": "Some of these results are doubtful; see the notes after them.", "values": {"formation_energy_eV_per_atom": -3.73, "energy_above_hull_meV_per_atom": 27, "cohesive_energy_eV_per_atom": 6.98, "band_gap_eV": 0.0, "states_at_fermi_level_per_eV_per_atom": 0.44, "unenhanced_sommerfeld_coefficient_mJ_per_K2_per_mol_of_atoms": 1.03, "density_g_per_cm3": 5.5, "volume_Å3_per_atom": 13.25, "magnetic_order": "ferromagnetic", "kind_of_order_is_decided_in_this_method": false, "net_moment_μB_per_formula_unit": 0.79, "dimensions_of_bonding": 3, "is_polar": true, "nearest_neighbours_Å": {"Sc–O": 2.08, "Ca–O": 2.36, "La–O": 2.38}, "neighbours": {"Ca": "8 O at 2.36 to 2.94 Å [2 more O at 3.36 to 3.44 Å]", "La1, La2, La3, La4, La5, La6 and La7": "8 O at 2.38 to 2.90 Å [more O from 3.31 Å]", "Sc1, Sc2, Sc3 and Sc4": "6 O at 2.08 to 2.13 Å [ScO₆ octahedron, angles 87 to 95°]", "O1 and O2": "2 Sc at 2.08 Å (147 to 148° apart), 1 Ca at 2.36 to 2.50 Å and 1 La at 2.40 to 2.50 Å", "O3, O4, O5, O6, O7 and O8": "2 Sc at 2.10 to 2.13 Å (146 to 150° apart) and 2 La at 2.38 to 2.53 Å", "O9": "2 Sc at 2.08 and 2.09 Å (147° apart), 2 La at 2.41 and 2.63 Å and 1 Ca at 2.94 Å", "O10, O11, O12 and O16": "2 Sc at 2.09 to 2.13 Å (147 to 150° apart) and 3 La at 2.41 to 2.90 Å", "O13": "2 Sc at 2.13 Å (148° apart) and 3 La (1 at 2.41, 1 at 2.71 and 1 at 2.88 Å)", "O14": "2 Sc at 2.08 and 2.09 Å (149° apart), 1 Ca at 2.39 Å and 2 La at 2.70 and 2.88 Å", "O15": "2 Sc at 2.08 and 2.09 Å (148° apart), 2 La at 2.41 and 2.79 Å and 1 Ca at 2.79 Å"}, "shortest_distances_of_other_pairs_Å": {"Ca–Sc": 3.29, "La–Sc": 3.3, "La–La": 3.94, "Ca–La": 3.95, "Sc–Sc": 3.99}, "lowest_mixture_of_other_formulas": [{"formula": "LaScO3", "space_group": "Pnma", "share_of_atoms": 0.875, "formation_energy_eV_per_atom": -3.833, "structure_is_from": "the Materials Project"}, {"formula": "CaSc2O4", "space_group": "Pnma", "share_of_atoms": 0.087, "formation_energy_eV_per_atom": -3.692, "structure_is_from": "the Materials Project"}, {"formula": "CaO2", "space_group": "C2/c", "share_of_atoms": 0.037, "formation_energy_eV_per_atom": -2.161, "structure_is_from": "OQMD"}], "energy_above_that_mixture_meV_per_atom": 27}, "structure": {"cell": {"a": 8.094, "b": 8.083, "c": 8.105, "beta": 91.25}, "sites": [["Ca", "1a", -0.0001, 0, 0.0002], ["La", "1a", 0.0112, 0, 0.5102], ["La", "1a", 0.4995, 0, 0.4992], ["La", "1a", 0.5121, 0, 0.0084], ["La", "1b", 0.4529, 0.5, 0.0429], ["La", "1b", 0.4658, 0.5, 0.5553], ["La", "1b", 0.9557, 0.5, 0.5461], ["La", "1b", 0.9661, 0.5, 0.0558], ["Sc", "2c", 0.2308, 0.2472, 0.7798], ["Sc", "2c", 0.2309, 0.2471, 0.2744], ["Sc", "2c", 0.7341, 0.2486, 0.2745], ["Sc", "2c", 0.7362, 0.2477, 0.7798], ["O", "1a", 0.1631, 0, 0.2445], ["O", "1a", 0.2624, 0, 0.8438], ["O", "1a", 0.6685, 0, 0.7426], ["O", "1a", 0.7625, 0, 0.3464], ["O", "1b", 0.2032, 0.5, 0.7132], ["O", "1b", 0.2976, 0.5, 0.3107], ["O", "1b", 0.6994, 0.5, 0.2126], ["O", "1b", 0.7957, 0.5, 0.811], ["O", "2c", 0.1911, 0.308, 0.0269], ["O", "2c", 0.2785, 0.198, 0.5267], ["O", "2c", 0.4825, 0.1971, 0.2304], ["O", "2c", 0.4835, 0.2988, 0.8234], ["O", "2c", 0.6863, 0.3017, 0.5268], ["O", "2c", 0.7817, 0.1963, 0.0275], ["O", "2c", 0.9829, 0.2054, 0.7234], ["O", "2c", 0.9828, 0.3041, 0.3227]], "relaxed_in": "r²SCAN", "before_relaxation": {"source": "a guess, made by putting other elements into another crystal's structure, and relaxing or resizing it with learned potentials", "space_group": "Pm", "cell": {"a": 8.076, "b": 8.074, "c": 8.089, "beta": 91.48}, "sites": [["Ca", "1a", 0, 0, 0], ["La", "1a", 0.013, 0, 0.5101], ["La", "1a", 0.5003, 0, 0.4972], ["La", "1a", 0.5121, 0, 0.0082], ["La", "1b", 0.4528, 0.5, 0.0435], ["La", "1b", 0.4656, 0.5, 0.5566], ["La", "1b", 0.9541, 0.5, 0.5465], ["La", "1b", 0.9658, 0.5, 0.0554], ["Sc", "2c", 0.2305, 0.2474, 0.7798], ["Sc", "2c", 0.2315, 0.2471, 0.2746], ["Sc", "2c", 0.7352, 0.2486, 0.2743], ["Sc", "2c", 0.7359, 0.2476, 0.7794], ["O", "1a", 0.1621, 0, 0.2449], ["O", "1a", 0.2625, 0, 0.8476], ["O", "1a", 0.6638, 0, 0.7427], ["O", "1a", 0.7649, 0, 0.3481], ["O", "1b", 0.2011, 0.5, 0.7101], ["O", "1b", 0.3026, 0.5, 0.3111], ["O", "1b", 0.6999, 0.5, 0.209], ["O", "1b", 0.7982, 0.5, 0.8104], ["O", "2c", 0.1901, 0.31, 0.0271], ["O", "2c", 0.2804, 0.1958, 0.5276], ["O", "2c", 0.4831, 0.1952, 0.2292], ["O", "2c", 0.4835, 0.3013, 0.8254], ["O", "2c", 0.6844, 0.3025, 0.5263], ["O", "2c", 0.7823, 0.1963, 0.0275], ["O", "2c", 0.9823, 0.2034, 0.7221], ["O", "2c", 0.9841, 0.3062, 0.3242]]}}, "notes_on_the_results": {"notes": ["Through its 8 O, Ca shares faces with 2 Sc, edges with 4 La and 4 Sc, and corners with 6 La and 2 Sc. Through its 8 O, each La shares faces with 2 Sc, edges with 0 to 2 Ca, 2 to 4 La and 4 Sc, and corners with 0 to 2 Ca, 4 to 6 La and 2 Sc. Through its 6 O, Sc1 shares faces with 1 Ca and 1 La, edges with 4 La, and corners with 2 La and 6 Sc (Sc–O–Sc 147 to 150°). Through their 6 O, Sc2 and Sc4 each share faces with 2 La, edges with 1 Ca and 3 La, and corners with 2 La and 6 Sc (Sc–O–Sc 146 to 150°). Through its 6 O, Sc3 shares faces with 2 La, edges with 4 La, and corners with 1 Ca, 1 La and 6 Sc (Sc–O–Sc 146 to 150°).", "The formation energy is relative to fcc Ca, double hcp La, hcp Sc (ferromagnetic in r²SCAN, unlike the real metal; the moments lower that metal by about 40 meV per Sc atom) and O₂ molecules.", "The relaxed crystal is itself among the listed phases, one built by analogy with a form of CaLa₇Fe₈O₂₄.", "The magnetic order is undecided, since no order with opposed spins was tried.", "Its Fermi level lies less than 0.1 eV below a gap of about 4.5 eV, with 1 hole between them for every 40 atoms. A functional without exact exchange, or a high symmetry, can spread out a carrier that the real crystal traps."]}, "run_times": {"relaxation_and_ground_state": ["The learned potential PET-MAD, first guess at the structure, which DFT may not use (40 atoms): 14 s on 4 vCPUs (AMD EPYC).", "r²SCAN single point, 5 runs (40 atoms): from 13 s (36 k-points, light settings) to 1.8 min (180 k-points, spin-polarised) on 16 vCPUs (AMD EPYC), summing to 3.0 min.", "r²SCAN relaxation (40 atoms, 90 k-points, spin-polarised, 5 steps): 1.7 min on 16 vCPUs (AMD EPYC).", "r²SCAN single point with band energies, 2 runs (40 atoms, 180 k-points, spin-polarised): 1.7 min (bands at 5 k-points) and 4.0 min (bands at 152 k-points) on 16 vCPUs (AMD EPYC).", "Together these used 2.8 vCPU-hours."]}}